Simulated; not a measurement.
{"formula": "Ti7VN8", "space_group": "Fm-3m", "property": "core-level shift in X-ray photoemission", "of": {"line": "N 1s", "reference": "TiN, in space group 225"}, "method": {"name": "r²SCAN without spin–orbit coupling, with a core electron lifted to the Fermi level on one atom in a supercell of 64 atoms, and the valence electrons relaxed (ΔSCF). Our own script subtracts the reference crystal's result", "program": "VASP 6.6.1", "known_error": "Our only tests on magnets were ten lines of Fe, Co, Ni, NiO, Co₃Sn₂S₂, CuBi₂O₄ and VN (to which r²SCAN gives moments), of which divalent Cu's lay 1.5 eV below the measured one, and the others from 0.7 below to 0.4 above, while in ionic oxides without moments most lines were about 1 eV too high."}, "notes": ["The spins were started in the crystal's ferrimagnetic order. The reference, TiN, is calculated with no moments allowed, so any shift includes what the moments themselves do.", "The sites of N are numbered as the structure lists them, and a value without a site is the mean over its atoms.", "A positive shift is a higher binding energy than the reference's. The initial-state part is from the level's depth in the ground state, and the screening part is positive where the hole is screened less well than in the reference. Satellites, vibrations and surfaces are left out.", "The level's depth is from the crystal's own cell, and the screening part from two runs of the supercell with the same settings, with the hole and without. There the hole's atom is a species of its own, and the others may have softer PAW files.", "The reference was calculated at its measured structure.", "The remaining notes are on the crystal's structure and ground state.", "r²SCAN can give a metal moments that are too large, or that the real one lacks, and can choose the wrong order."], "values": {"binding_energy_from_the_fermi_level_eV": 397.14, "binding_energy_shift_eV": -0.03, "initial_state_part_eV": -0.03, "screening_part_eV": 0.0, "binding_energy_from_the_fermi_level_by_site_eV": {"N1": 397.2, "N2": 397.12}, "binding_energy_shift_by_site_eV": {"N1": 0.03, "N2": -0.05}, "initial_state_part_by_site_eV": {"N1": 0.02, "N2": -0.04}, "screening_part_by_site_eV": {"N1": 0.01, "N2": 0.0}, "counted_from": "the Fermi level", "reference_counted_from": "the Fermi level"}, "structure": {"cell": {"a": 8.452}, "sites": [["Ti", "4a", 0, 0, 0], ["Ti", "24d", 0, 0.25, 0.25], ["V", "4b", 0.5, 0.5, 0.5], ["N", "8c", 0.25, 0.25, 0.25], ["N", "24e", 0.249, 0, 0]], "relaxed_in": "r²SCAN", "starting_structure": "an ordered model of a disordered alloy, made by putting other elements into a structure from the Materials Project or the Crystallography Open Database and relaxing it with the learned potential PET-OMat"}, "ground_state": {"method": "r²SCAN", "program": "our DFT code", "energy_above_hull_meV_per_atom": 5, "magnetic_order": "ferrimagnetic"}, "run_times": {"this_property": ["VASP, r²SCAN ground state with its core levels, 2 runs: 46 s (2 atoms, 22×22×22 k-mesh) and 5.6 min (16 atoms, 9×9×9 k-mesh, spin-polarised) on 16 vCPUs (AMD EPYC).", "VASP, r²SCAN ΔSCF core-level binding energy from a ground state and a core-hole run, 3 runs: from 6.1 min (54 atoms, 4×4×4 k-mesh) to 29 min (64 atoms, 54 k-points, spin-polarised) on 16 vCPUs (AMD EPYC), summing to 60 min.", "Together these used 18 vCPU-hours.", "Its runs, timed or not, include those on its reference."]}}